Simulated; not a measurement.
{"subject": "GaN with Sn on 6.25% of the Ga sites (2.7×10²¹ cm⁻³)", "series": ["Dopants on 6.25% of the Ga sites of GaN (2.7×10²¹ cm⁻³)", "Sn on Ga in GaN"], "host": {"name": "GaN", "space_group": "P6_3mc", "conventional_vectors_ang": {"a": [1.592, 2.757, 0.0], "b": [1.592, -2.757, 0.0], "c": [0.0, 0.0, -5.184]}, "about": "Its lattice was relaxed beforehand in our DFT code, with r²SCAN.", "conduction_edge_at": "Γ", "valence_edge_at": "Γ"}, "cell": {"about": "One neutral dopant in a periodic cell with the undoped lattice, so the dopants form an ordered array, all of them substitutional, with no pairs, clusters or compensating defects. It doesn't show whether so much can be dissolved, or how much of it would be active in a real sample. In particular, one neutral dopant can't form a negative DX centre by taking another's electron.", "formula": "Ga15N16Sn", "nearest_dopants_apart_ang": 6.4, "vectors_ang": [[3.184, -5.515, 0.0], [-3.184, -5.515, 0.0], [0.0, 0.0, -10.369]]}, "structure": {"method": "r²SCAN in VASP 6.6.1 (our patched build), on a k-mesh of 4×4×4, shifted off Γ, with our own optimiser. PBEsol first relaxed 6 starts with no symmetry in a cell of 72 atoms: the dopant on its site, with its neighbours moved out or in, with a bond broken in either of two ways, and shaken. r²SCAN then relaxed the lowest few there, each with the symmetry that it nearly had, and the best once more with no symmetry and a bond stretched. The lowest, and up to three others that might be lower at this concentration, were then relaxed in this cell. A form with less symmetry is taken only if it's lower by about 0.03 eV. In r²SCAN, a dopant whose valence differs from the replaced atom's began with a moment, and unless one is given lost it, or was lower without it. A hybrid's own relaxation, which wasn't run, might trap a carrier that this leaves free.", "site": "Ga site, beside 4 N", "point_group": "3m", "keeps_the_site's_symmetry": true, "dopant's_move_ang": 0.02, "bonds_ang": ["N 2.058", "N 2.058", "N 2.058", "N 2.083"], "the_replaced_atom's_bonds_ang": ["N 1.946", "N 1.946", "N 1.946", "N 1.954"], "atoms_near_the_dopant_ang": ["Sn 0.000 0.000 0.000", "N 0.000 1.928 -0.719", "N -1.670 -0.964 -0.719", "N 1.670 -0.964 -0.719", "N 0.000 0.000 2.083"]}, "lattice_strain": {"method": "r²SCAN in VASP 6.6.1 (our patched build): the doped cell's stress, less the undoped cell's and corrected for the plane waves' cutoff and the forces left on its atoms, over the host's stiffness. This is the strain that would free the cell, to first order, averaged over the dopant's orientations. It includes the free carriers' own effect. The bands below are at the undoped lattice, and the gap's further change is the undoped host's under this strain, in r²SCAN.", "known_error": "Against measured lattices, for 17 dopants in Si, Ge, diamond, GaAs, GaSb and two oxides, the median error in the strain over the dopants' density was 0.25 Å³, or 9%, with every sign right, which passed our check. In those oxides, Nb's in SrTiO₃ was 1% too large, and Sn's in In₂O₃ 37% too small. It has no layered host.", "mean_linear_strain_percent": 1.001, "by_axis_percent": {"across c": 0.882, "along c": 1.24}, "linear_strain_over_the_dopants'_density_ang3": 3.64, "gap's_further_change_eV": -0.22}, "bands": {"method": "Each method is a self-consistent run in VASP 6.6.1 (our patched build) on the structure above, with a Gaussian smearing of 0.08 eV and no spin–orbit coupling. Our own script unfolds its orbitals by projecting them on the host's Bloch states. A doped cell's band edge is where most of the weight of the host's edge state has gone, so the dopant's own states may lie in the gap beyond it. Where the dopant splits degenerate states, an edge or valley is the mean of those that fold onto one k-point of the cell. Changes are from the same cell with no dopant, and an edge's own shift is against the mean potential at the cores of the host's atoms beyond the dopant's neighbours. A share on an atom is that of the weight within all the atoms' spheres. Carriers count as free where over half of their orbital (or 35%, if that gives a whole number of them) lies on the host's few states nearest the edge, or nearly all on its nearest dozen, and the edge itself holds some. Two filled orbitals that share one such state evenly count as one. The plane waves reach 430 eV, with the PAW files Ga_d_GW, N_GW and Sn_d. The undoped host's Fermi surface for that many carriers comes from fine k-meshes of its primitive cell, in the same method, at 0 K, and gives the rigid bands' values. The unfolded band's shift and slope at one pair of k-points then give the values with the dopant, and those with the same carriers in a uniform background in its place. Those points lie away from the array's Bragg planes, on HSE06's surface for the nearest of 0.5, 1, 2 or 3 carriers in the cell. An ordered array also slows an orbital just by mixing in the host's states that it folds nearby, as a random alloy wouldn't. So the slope is divided by that which the same mixture of up to 14 of the nearest would have in the rigid bands. The Fermi level and the edges keep the array's repulsion between those states, except among nearly level ones, whose mean is taken. The optical mass is ne²/ε₀ωp², with ωp unscreened, so a measured plasma edge lies lower by about √ε∞. It has no enhancement by phonons. None of these functionals has the carriers' dynamical screening, which narrows a real doped crystal's gap, and only the hybrid has part of their exchange. The absorption edge is the lowest vertical transition that the carriers don't block, whether or not it's allowed, with no excitons or band tails. The band that holds no carriers is taken to shift as its edge does. The array folds host states near the conduction edge onto each other, and the dopant's self-consistent potential mixes them. The scattering potential is the root-mean-square matrix element between those that first become nearly level, about 1.21 eV from the edge and 0.61 Å⁻¹ apart, times the cell's volume. Where a second band is nearly level at the same wavevector, the mean includes the element with it too, which may be zero by symmetry. In the Born approximation the rate of scattering between them goes as its square. It isn't a mobility, and says nothing of scattering between other states. It's left out where the dopant mixes them strongly with further levels.", "known_error": "The masses missed our check against measured plasma energies: for 10 pairs of host and dopant, HSE06's median error was 32%, and the meta-GGAs' 19 to 34%. In HSE06, Mo in In₂O₃ got no mass, and counts as a miss. P in Ge was within 1%, Sn in In₂O₃ about 10% too light, C in GaAs 45% too heavy, and Nb in SrTiO₃ 65% too light. Two labs' masses for Al in ZnO themselves differ by a factor of 1.8. The rise of the absorption edge, or of the Fermi level over the valence edge, missed our check: for 10 donors in oxides and GaN, HSE06's was always above the measured one, by a median of 0.24 eV, or 82%, and the meta-GGAs' by 0.23 to 0.29 eV. It had the right order in 39 of the 41 pairs of one lab's samples that differ by over 0.05 eV. The gap's narrowing by carriers missed our check: for Si in β-Ga₂O₃ and Zn in GaAs, HSE06 gave only about 12% of that inferred from measurements, and the meta-GGAs about 5%. In our tests on F in ZnO and Al in Si, a cutoff of 620 eV with finer grids moved the meta-GGAs' change of gap, Fermi level and mass by at most 1%. For Al in 54 atoms of Si, a finer k-mesh moved HSE06's by 3%, 1% and under 1%. The array's shape matters. For 147 dopants in two shapes of cell, scaled to one concentration, r²SCAN's change of gap differed by a median of 0.012 eV (28% of it), and for one in ten by over 0.04 eV, or more than its own size. Between two shapes of cell, for 120 donors and acceptors in r²SCAN, the dopant's effect on the Fermi level differed by a median of 0.006 eV (2% of its depth), and for one in ten by over 0.04 eV (9%). Its effect on the mass differed by under 4% of the mass for nine in ten.", "HSE06, a screened hybrid": {"k_mesh": "3×3×3, through Γ", "spin": "It was run without spin.", "outcome": "Each dopant gives 1 free electron to the host's conduction band, or 2.7×10²¹ cm⁻³.", "undoped_gap_eV": 3.199, "gap_change_eV": -0.468, "conduction_edge": {"shift_eV": -0.552, "weight_kept_percent": 94, "on_the_dopant_percent": 8.4}, "valence_edge": {"shift_eV": -0.084, "weight_kept_percent": 97, "on_the_dopant_percent": 0.8}, "free_electrons": {"with_the_dopant": {"fermi_level_above_the_conduction_edge_eV": 1.799, "fermi_level_above_the_valence_edge_eV": 4.53, "absorption_edge's_rise_eV": 1.667, "optical_mass_in_electron_masses": 0.667, "unscreened_plasma_energy_eV": 2.38}, "undoped_in_a_uniform_background": {"gap_change_eV": -0.26, "fermi_level_above_the_conduction_edge_eV": 1.992, "absorption_edge's_rise_eV": 2.067, "optical_mass_in_electron_masses": 0.59, "unscreened_plasma_energy_eV": 2.53}, "undoped_with_rigid_bands": {"fermi_level_above_the_conduction_edge_eV": 1.897, "absorption_edge's_rise_eV": 2.232, "optical_mass_in_electron_masses": 0.613, "optical_mass_by_axis": {"across c": 0.639, "along c": 0.567}, "unscreened_plasma_energy_eV": 2.49, "states_at_the_fermi_level_per_eV_cm3": 3.6e+21}}, "band_at_the_fermi_surface": {"slope_over_the_undoped_band's": 0.92, "with_only_the_seven_nearest_put_down_to_the_array": 0.87, "with_the_array's_own_slowing": 0.8, "weight_kept_percent": 72, "on_the_dopant_percent": 14.0, "mostly_in_its_shell": "s", "on_the_replaced_atom_when_undoped_percent": 2.1}, "scattering_potential_for_electrons_eV_ang3": 140.0, "notes": ["The dopant's effect on the Fermi level's depth is uncertain. Against the uniform background it's -0.19 eV by the sampled k-points, but -0.24 eV by the two cells' own k-meshes, of a depth of 1.80 eV."]}, "r²SCAN, a meta-GGA": {"k_mesh": "6×6×6, shifted off Γ", "spin": "It was run without spin.", "outcome": "Each dopant gives 1 free electron to the host's conduction band, or 2.7×10²¹ cm⁻³.", "undoped_gap_eV": 2.327, "gap_change_eV": -0.251, "conduction_edge": {"shift_eV": -0.326, "weight_kept_percent": 95, "on_the_dopant_percent": 7.0}, "valence_edge": {"shift_eV": -0.075, "weight_kept_percent": 96, "on_the_dopant_percent": 0.7}, "free_electrons": {"with_the_dopant": {"fermi_level_above_the_conduction_edge_eV": 1.733, "fermi_level_above_the_valence_edge_eV": 3.808, "absorption_edge's_rise_eV": 1.803, "optical_mass_in_electron_masses": 0.727, "unscreened_plasma_energy_eV": 2.28}, "undoped_in_a_uniform_background": {"gap_change_eV": -0.053, "fermi_level_above_the_conduction_edge_eV": 1.897, "absorption_edge's_rise_eV": 2.165, "optical_mass_in_electron_masses": 0.637, "unscreened_plasma_energy_eV": 2.44}, "undoped_with_rigid_bands": {"fermi_level_above_the_conduction_edge_eV": 1.883, "absorption_edge's_rise_eV": 2.205, "optical_mass_in_electron_masses": 0.638, "optical_mass_by_axis": {"across c": 0.663, "along c": 0.593}, "unscreened_plasma_energy_eV": 2.44, "states_at_the_fermi_level_per_eV_cm3": 3.7e+21}, "rigid_bands'_change_with_spin_orbit_coupling": {"fermi_level's_depth_eV": -0.001, "optical_mass_percent": 0}}, "band_at_the_fermi_surface": {"slope_over_the_undoped_band's": 0.88, "with_only_the_seven_nearest_put_down_to_the_array": 0.84, "with_the_array's_own_slowing": 0.77, "weight_kept_percent": 73, "on_the_dopant_percent": 13.0, "mostly_in_its_shell": "s", "on_the_replaced_atom_when_undoped_percent": 2.2}, "scattering_potential_for_electrons_eV_ang3": 100.0, "notes": ["The dopant's effect on the Fermi level's depth is uncertain, as another method's note shows."]}, "TASK, a meta-GGA made for band gaps": {"k_mesh": "6×6×6, shifted off Γ", "spin": "It was run without spin.", "outcome": "Each dopant gives 1 free electron to the host's conduction band, or 2.7×10²¹ cm⁻³.", "undoped_gap_eV": 2.987, "gap_change_eV": -0.344, "conduction_edge": {"shift_eV": -0.419, "weight_kept_percent": 93, "on_the_dopant_percent": 8.1}, "valence_edge": {"shift_eV": -0.075, "weight_kept_percent": 97, "on_the_dopant_percent": 0.8}, "free_electrons": {"with_the_dopant": {"fermi_level_above_the_conduction_edge_eV": 1.699, "fermi_level_above_the_valence_edge_eV": 4.341, "absorption_edge's_rise_eV": 1.682, "optical_mass_in_electron_masses": 0.713, "unscreened_plasma_energy_eV": 2.31}, "undoped_in_a_uniform_background": {"gap_change_eV": -0.101, "fermi_level_above_the_conduction_edge_eV": 1.92, "absorption_edge's_rise_eV": 2.146, "optical_mass_in_electron_masses": 0.6, "unscreened_plasma_energy_eV": 2.51}, "undoped_with_rigid_bands": {"fermi_level_above_the_conduction_edge_eV": 1.897, "absorption_edge's_rise_eV": 2.225, "optical_mass_in_electron_masses": 0.603, "optical_mass_by_axis": {"across c": 0.629, "along c": 0.556}, "unscreened_plasma_energy_eV": 2.51, "states_at_the_fermi_level_per_eV_cm3": 3.5e+21}}, "band_at_the_fermi_surface": {"slope_over_the_undoped_band's": 0.85, "with_only_the_seven_nearest_put_down_to_the_array": 0.8, "with_the_array's_own_slowing": 0.72, "weight_kept_percent": 66, "on_the_dopant_percent": 16.0, "mostly_in_its_shell": "s", "on_the_replaced_atom_when_undoped_percent": 2.3}, "scattering_potential_for_electrons_eV_ang3": 130.0, "notes": ["The dopant's effect on the Fermi level's depth is uncertain, as another method's note shows.", "The mass with the dopant is rough, and may change much with the cell, since the band keeps only 66% of its weight at the sampled k-points."]}, "LAK, a meta-GGA made for gaps and bonding": {"k_mesh": "6×6×6, shifted off Γ", "spin": "It was run without spin.", "outcome": "Each dopant gives 1 free electron to the host's conduction band, or 2.7×10²¹ cm⁻³.", "undoped_gap_eV": 2.704, "gap_change_eV": -0.267, "conduction_edge": {"shift_eV": -0.343, "weight_kept_percent": 95, "on_the_dopant_percent": 7.8}, "valence_edge": {"shift_eV": -0.076, "weight_kept_percent": 96, "on_the_dopant_percent": 0.7}, "free_electrons": {"with_the_dopant": {"fermi_level_above_the_conduction_edge_eV": 1.693, "fermi_level_above_the_valence_edge_eV": 4.13, "absorption_edge's_rise_eV": 1.744, "optical_mass_in_electron_masses": 0.715, "unscreened_plasma_energy_eV": 2.3}, "undoped_in_a_uniform_background": {"gap_change_eV": -0.051, "fermi_level_above_the_conduction_edge_eV": 1.865, "absorption_edge's_rise_eV": 2.131, "optical_mass_in_electron_masses": 0.624, "unscreened_plasma_energy_eV": 2.46}, "undoped_with_rigid_bands": {"fermi_level_above_the_conduction_edge_eV": 1.853, "absorption_edge's_rise_eV": 2.171, "optical_mass_in_electron_masses": 0.625, "optical_mass_by_axis": {"across c": 0.649, "along c": 0.583}, "unscreened_plasma_energy_eV": 2.46, "states_at_the_fermi_level_per_eV_cm3": 3.6e+21}}, "band_at_the_fermi_surface": {"slope_over_the_undoped_band's": 0.87, "with_only_the_seven_nearest_put_down_to_the_array": 0.83, "with_the_array's_own_slowing": 0.77, "weight_kept_percent": 72, "on_the_dopant_percent": 15.0, "mostly_in_its_shell": "s", "on_the_replaced_atom_when_undoped_percent": 2.3}, "scattering_potential_for_electrons_eV_ang3": 110.0, "notes": ["The dopant's effect on the Fermi level's depth is uncertain, as another method's note shows."]}, "agreement": "The methods agree on the number of free carriers. At the undoped lattice the gap narrows in HSE06, r²SCAN, TASK and LAK. Against the rigid bands', the optical mass rises in HSE06, r²SCAN, TASK and LAK."}, "run_times": ["PBEsol relaxation of a doped cell in VASP, 6 runs (72 atoms): 179 to 361 s each on 8 vCPUs (AMD EPYC, Intel Xeon).", "r²SCAN relaxation of a doped cell in VASP, 3 runs (72 atoms): 1,122 to 5,317 s each on 32 vCPUs (AMD EPYC, Intel Xeon).", "r²SCAN relaxation of a doped cell in VASP (32 atoms): 649 s on 16 vCPUs (AMD EPYC).", "r²SCAN bands of the doped cell in VASP (32 atoms): 427 s on 16 vCPUs (AMD EPYC).", "r²SCAN stress of the doped cell in VASP (32 atoms): 881 s on 16 vCPUs (AMD EPYC).", "r²SCAN stress of the undoped cell in VASP (32 atoms): 796 s on 16 vCPUs (AMD EPYC).", "r²SCAN bands of the undoped cell in VASP (32 atoms): 345 s on 16 vCPUs (AMD EPYC).", "r²SCAN bands of the undoped cell with carriers in a uniform background in VASP (32 atoms): 261 s on 16 vCPUs (AMD EPYC).", "TASK bands of the doped cell in VASP (32 atoms): 855 s on 16 vCPUs (AMD EPYC).", "TASK bands of the undoped cell in VASP (32 atoms): 553 s on 16 vCPUs (AMD EPYC).", "TASK bands of the undoped cell with carriers in a uniform background in VASP (32 atoms): 440 s on 16 vCPUs (AMD EPYC).", "LAK bands of the doped cell in VASP (32 atoms): 780 s on 16 vCPUs (AMD EPYC).", "LAK bands of the undoped cell in VASP (32 atoms): 384 s on 16 vCPUs (AMD EPYC).", "LAK bands of the undoped cell with carriers in a uniform background in VASP (32 atoms): 401 s on 16 vCPUs (AMD EPYC).", "HSE06 bands of the doped cell in VASP (32 atoms): 3,302 s on 32 vCPUs (AMD EPYC).", "HSE06 bands of the undoped cell in VASP (32 atoms): 2,737 s on 32 vCPUs (AMD EPYC).", "HSE06 bands of the undoped cell with carriers in a uniform background in VASP (32 atoms): 2,356 s on 32 vCPUs (AMD EPYC)."]}